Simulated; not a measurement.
{"formula": "YCoB", "space_group": "P4/nmm", "property": "magnetic ground state among collinear orders", "method": {"name": "r²SCAN+rVV10", "program": "dft", "known_error": "On metals of V to Ni other than oxides and halides in our tests, it told rightly whether a magnet has a net moment or is an antiferromagnet in 82 of 96, made strong magnets' net moments 14% too large on average, and gave moments to 13 of 22 that have no magnetic order. Its competing phases and elements may have used any of our builds. Put on one zero, their energies agreed within 0.13 meV per atom in nine of ten, but about one magnetic run in fifty ended in another state."}, "values": {"magnetic_order": "none", "kind_of_order_is_decided_in_this_method": true, "net_moment_μB_per_formula_unit": 0.0}, "structure": {"origin_choice": 2, "cell": {"a": 3.514, "c": 7.585}, "sites": [["Y", "2c", 0.25, 0.25, 0.2992], ["Co", "2a", 0.75, 0.25, 0], ["B", "2c", 0.25, 0.25, 0.8752]], "relaxed_in": "r²SCAN+rVV10", "starting_structure": "a calculated one from the Alexandria database"}, "ground_state": {"method": "r²SCAN+rVV10", "program": "dft", "energy_above_hull_meV_per_atom": 0}, "notes_on_the_results": {"notes": ["No lower state came from starting with parallel or opposed spins."]}}